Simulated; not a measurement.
{"formula": "NdAl3(BO3)4", "space_group": "R32", "property": "orbital make-up of the electronic states", "method": {"name": "r²SCAN, with Löwdin's projections of the states", "program": "our DFT code", "known_error": "In our tests on 61 crystals, our DFT code and VASP agreed within 0.05 eV on a centre and 1 point on a share nine times in ten, but another choice of orbitals often changes a share by 10 to 60% of itself, and typically moves a centre by 0.1 eV, or by 0.3 for an early metal's d and 0.7 for a metal's p."}, "notes": ["Our DFT code projects the states on free atoms' orbitals, made orthogonal by Löwdin's method, and our own script averages over energy, so counts and shares are approximate.", "A shell's centre is the mean energy of the middle 80% of its filled states, over all its element's atoms, and its marks are the means around their 10% and 90% points. Its count includes its share of the bonds, so a formally empty shell has one too.", "What a shell has below the lowest energy that is counted, as in the 2s bands of N, O and F, is left out, so its count can be short.", "Energies are from the valence-band top, and states are counted down to −12 eV. A shell may have gaps between its marks, so its centre is a mean and needn't be a level. Weight in a distant band can pull a mark far out, and the centre too.", "The shares of the highest filled and the lowest empty state are means over any states that are degenerate with them. Those within 0.3 eV can differ, since a flatter band nearby can outweigh that state.", "The rest of the states lies in shells that aren't named, such as most elements' outer s, or in no orbital, as between the atoms. Most metals' empty p shells aren't projected on, so their neighbours' counts and shares take in part of that weight.", "The d shell of Nd is wide enough to take in part of the neighbours' states, so its weight in the filled states can be too high.", "The remaining notes are on the crystal's structure and ground state.", "Nd is calculated as trivalent, with its 4f electrons held in the core, so their moment and levels are left out. Its PAW file is pslibrary's, regenerated with an added f projector that was set by agreement with VASP.", "The gap in r²SCAN is usually too narrow, but the 4f levels that are left out, above all Pr's and Tb's, can really lie inside a wide gap, and make the real one narrower still."], "values": {"filled_shells": {"Nd 5d": {"electrons_per_atom": 1.1, "centre_eV": -3.15, "lower_mark_eV": -6.2, "upper_mark_eV": -1.2}, "Al 3p": {"electrons_per_atom": 0.7, "centre_eV": -4.58, "lower_mark_eV": -7.1, "upper_mark_eV": -1.9}, "B 2p": {"electrons_per_atom": 1.0, "centre_eV": -4.76, "lower_mark_eV": -6.5, "upper_mark_eV": -2.5}, "O 2p": {"electrons_per_atom": 5.0, "centre_eV": -3.04, "lower_mark_eV": -6.6, "upper_mark_eV": -0.7}}, "shares_within_0.3_eV_of_the_valence_band_top_percent": {"O 2p": 96, "B 2p": 1, "Nd 5d": 1, "Al 3p": 1, "the rest": 1}, "shares_within_0.3_eV_of_the_conduction_band_bottom_percent": {"Nd 5d": 74, "B 2p": 11, "O 2p": 10, "Al 3p": 1, "the rest": 4}, "shares_of_the_highest_filled_state_percent": {"O 2p": 97, "B 2p": 1, "the rest": 2}, "shares_of_the_lowest_empty_state_percent": {"Nd 5d": 66, "B 2p": 17, "O 2p": 10, "Al 3p": 2, "the rest": 5}}, "structure": {"cell": {"a": 9.34, "c": 7.308}, "sites": [["Nd", "3a", 0, 0, 0], ["Al", "9d", 0.4437, 0, 0], ["B", "3b", 0, 0, 0.5], ["B", "9e", 0.5588, 0, 0.5], ["O", "9e", 0.1487, 0, 0.5], ["O", "9e", 0.4101, 0, 0.5], ["O", "18f", 0.0339, 0.8133, 0.1927]], "relaxed_in": "r²SCAN", "starting_structure": "a calculated one from the Materials Project"}, "ground_state": {"method": "r²SCAN", "program": "our DFT code", "energy_above_hull_meV_per_atom": 0, "magnetic_order_without_4f_moments": "none"}, "run_times": {"this_property": ["Our DFT code, r²SCAN single point with density of states (20 atoms, 5×5×5 k-mesh, 10×10×10 k-mesh for the density of states): 23 s on 16 vCPUs (AMD EPYC)."]}}